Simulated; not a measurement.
{"formula": "Zr3PdPt2ZnAl2", "space_group": "Amm2", "property": "orbital make-up of the electronic states", "method": {"name": "r²SCAN, with Löwdin's projections of the states", "program": "our DFT code", "known_error": "In our tests on 61 crystals, our DFT code and VASP agreed within 0.05 eV on a centre and 1 point on a share nine times in ten, but another choice of orbitals often changes a share by 10 to 60% of itself, and typically moves a centre by 0.1 eV, or by 0.3 for an early metal's d and 0.7 for a metal's p."}, "notes": ["Our DFT code projects the states on free atoms' orbitals, made orthogonal by Löwdin's method, and our own script averages over energy, so counts and shares are approximate.", "A shell's centre is the mean energy of the middle 80% of its filled states, over all its element's atoms, and its marks are the means around their 10% and 90% points. Its count includes its share of the bonds, so a formally empty shell has one too.", "In our tests against measurement (in arXiv:1505.05245 and arXiv:2007.11150), r²SCAN put the d states of Zn and Cd 1.6 to 3.2 eV too high.", "Energies are from the Fermi level, and states are counted down to −12 eV, or −17 for Zr 4d, Zn 3d and Al 3p. A shell may have gaps between its marks, so its centre is a mean and needn't be a level. Weight in a distant band can pull a mark far out, and the centre too.", "Densities of states are of both spins, and are converged to about 5%, except beside narrow peaks and in dips. Those at the Fermi level are averaged over about 0.1 eV, so beside a steep edge they take in its tail.", "The rest of the states lies in shells that aren't named, such as most elements' outer s, or in no orbital, as between the atoms. Most metals' empty p shells aren't projected on, so their neighbours' counts and shares take in part of that weight.", "These states are calculated without spin–orbit coupling, which would split Pt 5d."], "structure": {"cell": {"a": 3.534, "b": 12.37, "c": 7.234}, "sites": [["Zr", "2a", 0, 0, 0], ["Zr", "4d", 0, 0.1988, 0.3834], ["Pd", "2a", 0, 0, 0.5923], ["Pt", "4e", 0.5, 0.1701, 0.0841], ["Zn", "2b", 0.5, 0, 0.3236], ["Al", "4e", 0.5, 0.1275, 0.7192]], "relaxed_in": "r²SCAN", "starting_structure": "a calculated one from the Open Quantum Materials Database"}, "values": {"filled_shells": {"Zr 4d": {"electrons_per_atom": 3.0, "centre_eV": -2.61, "lower_mark_eV": -5.7, "upper_mark_eV": -0.4}, "Pd 4d": {"electrons_per_atom": 9.3, "centre_eV": -4.03, "lower_mark_eV": -5.4, "upper_mark_eV": -2.6}, "Pt 5d": {"electrons_per_atom": 8.9, "centre_eV": -4.22, "lower_mark_eV": -5.3, "upper_mark_eV": -2.8}, "Zn 3d": {"electrons_per_atom": 9.9, "centre_eV": -7.28, "lower_mark_eV": -7.4, "upper_mark_eV": -6.7}, "Al 3p": {"electrons_per_atom": 2.4, "centre_eV": -3.03, "lower_mark_eV": -6.3, "upper_mark_eV": -0.5}}, "states_at_the_fermi_level_per_eV_per_atom": 0.51, "mean_states_per_eV_per_atom_in_ranges_from_the_fermi_level": {"−1.5 to 0 eV": 0.58, "−0.3 to 0 eV": 0.51, "0 to 0.3 eV": 0.33, "0 to 1.5 eV": 0.61}, "shares_at_the_fermi_level_percent": {"Zr 4d": 55, "Al 3p": 17, "Pt 5d": 9, "Pd 4d": 3, "the rest": 17}, "states_at_the_fermi_level_per_eV_per_atom_of_its_element": {"Zr 4d": 0.84, "Pd 4d": 0.13, "Pt 5d": 0.2, "Zn 3d": 0.009, "Al 3p": 0.39}}, "ground_state": {"method": "r²SCAN", "program": "our DFT code", "energy_above_hull_meV_per_atom": 0, "magnetic_order": "none"}, "notes_on_the_results": {"notes": ["Within 1.5 eV of the Fermi level the density of states, per eV and atom and averaged over about 0.1 eV, is highest (1.01) at +1.05 eV. Within 1.5 eV of the Fermi level it is lowest (0.26) at +0.25 eV."]}, "run_times": {"this_property": ["Our DFT code, r²SCAN single point with density of states (9 atoms, 360 k-points, 2,299-point k-mesh for the density of states): 42 s on 16 vCPUs (AMD EPYC)."]}}